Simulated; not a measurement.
{"formula": "ScMn2Co9", "space_group": "R-3m", "property": "orbital make-up of the electronic states", "method": {"name": "r²SCAN, with Löwdin's projections of the states", "program": "our DFT code", "known_error": "In our tests on 61 crystals, our DFT code and VASP agreed within 0.05 eV on a centre and 1 point on a share nine times in ten, but another choice of orbitals often changes a share by 10 to 60% of itself, and typically moves a centre by 0.1 eV, or by 0.3 for an early metal's d and 0.7 for a metal's p."}, "notes": ["Our DFT code projects the states on free atoms' orbitals, made orthogonal by Löwdin's method, and our own script averages over energy, so counts and shares are approximate.", "A shell's centre is the mean energy of the middle 80% of its filled states, over all its element's atoms, and its marks are the means around their 10% and 90% points. Its count includes its share of the bonds, so a formally empty shell has one too.", "Energies are from the Fermi level, and states are counted down to −12 eV, or −17 for Sc 3d. A shell may have gaps between its marks, so its centre is a mean and needn't be a level. Weight in a distant band can pull a mark far out, and the centre too.", "Densities of states are of both spins, and are converged to about 5%, except beside narrow peaks and in dips. Those at the Fermi level are averaged over about 0.1 eV, so beside a steep edge they take in its tail.", "The rest of the states lies in shells that aren't named, such as most elements' outer s, or in no orbital, as between the atoms. Most metals' empty p shells aren't projected on, so their neighbours' counts and shares take in part of that weight.", "The d shell of Sc is wide enough to take in part of the neighbours' states, so its weight in the filled states and at the Fermi level can be too high.", "The remaining notes are on the crystal's structure and ground state.", "r²SCAN puts the magnetic metals Cr, Fe and Co too low in energy beside many of their compounds, so one that has been made can seem unstable, most of all where that element is among its competing phases.", "r²SCAN can give a metal moments that are too large, or that the real one lacks, and can choose the wrong order."], "structure": {"cell": {"a": 4.746, "c": 23.171}, "sites": [["Sc", "3a", 0, 0, 0], ["Mn", "6c", 0, 0, 0.1462], ["Co", "3b", 0, 0, 0.5], ["Co", "6c", 0, 0, 0.3346], ["Co", "18h", 0.1638, 0.8362, 0.2477]], "relaxed_in": "r²SCAN", "starting_structure": "a calculated one from the Alexandria database"}, "values": {"filled_shells": {"Sc 3d": {"electrons_per_atom": 1.9, "centre_eV": -2.45, "lower_mark_eV": -5.1, "upper_mark_eV": -0.4}, "Mn 3d": {"electrons_per_atom": 5.6, "centre_eV": -2.55, "lower_mark_eV": -4.4, "upper_mark_eV": -1.3}, "Co 3d": {"electrons_per_atom": 7.8, "centre_eV": -2.93, "lower_mark_eV": -4.9, "upper_mark_eV": -1.2}}, "states_at_the_fermi_level_per_eV_per_atom": 0.84, "mean_states_per_eV_per_atom_in_ranges_from_the_fermi_level": {"−1.5 to 0 eV": 0.76, "−0.3 to 0 eV": 0.69, "0 to 0.3 eV": 1.0, "0 to 1.5 eV": 0.99}, "shares_at_the_fermi_level_percent": {"Co 3d": 76, "Sc 3d": 7, "Mn 3d": 5, "the rest": 13}, "states_at_the_fermi_level_per_eV_per_atom_of_its_element": {"Sc 3d": 0.66, "Mn 3d": 0.24, "Co 3d": 0.85}}, "ground_state": {"method": "r²SCAN", "program": "our DFT code", "energy_above_hull_meV_per_atom": 57, "magnetic_order": "ferromagnetic"}, "notes_on_the_results": {"notes": ["Within 1.5 eV of the Fermi level the density of states, per eV and atom and averaged over about 0.1 eV, is highest (1.56) at the lower end of that range. Within 1.5 eV of the Fermi level it is lowest (0.49) at −0.55 eV."]}, "run_times": {"this_property": ["Our DFT code, r²SCAN single point with density of states (12 atoms, 9×9×9 k-mesh, 16×16×16 k-mesh for the density of states, spin-polarised): 2.2 min on 16 vCPUs (Intel Xeon)."]}}